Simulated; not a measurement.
{"series": "Rh(EtCp)(chd)* → Rh(EtCp)* + chd* (EtCp is ethylcyclopentadienyl, C7H9) (chd is 1,3-cyclohexadiene, C6H8) on Rh(211)", "what_changes": "the layer that covers the face", "about": "These values are gathered from the members' own records, and the series may have further members that aren't given here. A pair of members is compared in the methods that have both. The methods disagree on it if two put it in opposite orders, each by more than any stated margin, and it's otherwise too close to tell if one is within that margin. Signs are counted likewise. A percentage is null where the mean size is within the margin. Agreement between methods doesn't show that they're right.", "quantities": [{"quantity": "the top above the free molecule, in eV", "methods_and_checks": ["Plane-wave PAW DFT. rev-vdW-DF2 made the structures and vibrations, from starts that learned potentials proposed, and r²SCAN+rVV10, optB88-vdW and RPBE are single points on those structures. optB88-vdW is close kin to rev-vdW-DF2, so their agreement shows little. RPBE has no dispersion, so it binds large fragments too weakly, to the slab and to each other. A star marks what is adsorbed. Energies are electronic, with no zero-point energy unless they say so. PET-MAD ran with D3 dispersion. A covered cell keeps its whole layer, and no barrier to getting through that is counted. Against 15 barriers of small molecules on Ru, Rh, Ir and NiAl, derived from measurements (three are those of functionals that match molecular beams, one of them RPBE), the mean absolute error was 0.41 eV (46% of the mean size) in rev-vdW-DF2, 0.50 (55%) in r²SCAN+rVV10, 0.35 (39%) in optB88-vdW and 0.16 (18%) in RPBE. On average rev-vdW-DF2 put the 7 from the gas 0.56 eV (77%) too low, the 5 splittings on the surface 0.29 eV (31%) too low and the 3 recombinations 0.28 eV (22%) too high. In rev-vdW-DF2, 29 differences between them of over 0.2 eV (0.87 on average) were 58% off, and 86% had the right sign. So rev-vdW-DF2 missed our pass mark (0.2 eV and 25%, with differences under 50% off and 85% right in sign). RPBE met it. Trends between faces are barely tested. No measured case had a halogen, a precursor or a large ligand, or was on Mo or a silicide. That check is of clean faces. Among spectators only two values were checked, water's binding among O on Ru and CO's barrier to burning among O on Rh (with 0.44 of a layer, against the measured 0.5), and the mean absolute error was 0.18 eV (20% of the mean size) in rev-vdW-DF2, 0.33 (37%) in r²SCAN+rVV10, 0.18 (21%) in optB88-vdW and 0.27 (30%) in RPBE. These are too few for a pass."], "members": [{"member": "none", "rev-vdW-DF2": -3.49, "r²SCAN+rVV10": -4.09, "optB88-vdW": -3.5, "RPBE": -0.41}, {"member": "(EtCp)*, 2 in the cell, or 1.1 a nm² (EtCp is ethylcyclopentadienyl, C7H9)", "note": "Its own record lists doubts.", "rev-vdW-DF2": -2.98, "r²SCAN+rVV10": -3.55, "optB88-vdW": -3.05, "RPBE": 0.19}, {"member": "NH*, 14 in the cell, or 7.9 a nm²", "note": "Its own record lists doubts.", "rev-vdW-DF2": 0.02, "r²SCAN+rVV10": -0.64, "optB88-vdW": -0.23, "RPBE": 3.58}, {"member": "O*, 14 in the cell, or 7.9 a nm²", "note": "Its own record lists doubts. ", "rev-vdW-DF2": -1.19, "r²SCAN+rVV10": -1.76, "optB88-vdW": -1.44, "RPBE": 1.72}, {"member": "H*, 20 in the cell, or 11.2 a nm²", "note": "Its own record lists doubts.", "rev-vdW-DF2": -2.76, "r²SCAN+rVV10": -3.45, "optB88-vdW": -2.62, "RPBE": 0.54}], "agreement": {"margin": 0.05, "all methods but RPBE": {"on_each_member's_sign": {"agree": 4, "disagree": 0, "too_close_to_tell": 1}, "on_each_pair's_order": {"agree": 10, "disagree": 0}}, "all methods": {"on_each_member's_sign": {"agree": 1, "disagree": 4}, "on_each_pair's_order": {"agree": 10, "disagree": 0}}, "r²SCAN+rVV10 against rev-vdW-DF2": {"on_each_member's_sign": {"agree": 4, "disagree": 0, "too_close_to_tell": 1}, "on_each_pair's_order": {"agree": 10, "disagree": 0}, "mean_difference": -0.618, "mean_absolute_difference_as_percent_of_the_mean_size": 29.6, "mean_absolute_difference_in_changes_between_members_as_percent_of_their_mean_size": 3.7}, "optB88-vdW against rev-vdW-DF2": {"on_each_member's_sign": {"agree": 4, "disagree": 0, "too_close_to_tell": 1}, "on_each_pair's_order": {"agree": 10, "disagree": 0}, "mean_difference": -0.088, "mean_absolute_difference_as_percent_of_the_mean_size": 6.9, "mean_absolute_difference_in_changes_between_members_as_percent_of_their_mean_size": 11.6}, "RPBE against rev-vdW-DF2": {"on_each_member's_sign": {"agree": 1, "disagree": 3, "too_close_to_tell": 1}, "on_each_pair's_order": {"agree": 10, "disagree": 0}, "mean_difference": 3.2, "mean_absolute_difference_as_percent_of_the_mean_size": 153.4, "mean_absolute_difference_in_changes_between_members_as_percent_of_their_mean_size": 17.3}}}]}